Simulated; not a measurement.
{"formula": "La2Pd2GeBi", "space_group": "P-6m2", "property": "Bader charges", "method": {"name": "r²SCAN, with Bader's analysis of the density", "program": "our DFT code", "known_error": "In our tests on over 100 crystals, our DFT code's and VASP's mean charges of an element differed by 0.01 e in the median, and by about 0.3 e at most, in perchlorates, where our DFT code's match a calculation with all the electrons."}, "notes": ["Sites are numbered by element in the order of the structure's list, and are given only where an element's atoms differ by 0.05 e or more.", "A Bader charge is not an oxidation state: in a salt it's usually smaller, and in an alloy it also counts how the atoms share the space.", "Our own script averages the atoms' charges, and gives any maximum of the density on a bond between two like atoms of a non-metal or metalloid to those atoms.", "Electrons between the atoms, as in an electride, count as an atom's unless the density has a maximum there.", "The values leave out spin–orbit coupling."], "values": {"mean_charges_e": {"La": 1.62, "Pd": -0.87, "Ge": -0.88, "Bi": -0.63}, "charges_of_unlike_sites_e": {"Pd1": -0.83, "Pd2": -0.9}, "mean_basin_volumes_Å3": {"La": 23.1, "Pd": 24.3, "Ge": 25.5, "Bi": 31.0}}, "structure": {"cell": {"a": 4.541, "c": 8.47}, "sites": [["La", "2g", 0, 0, 0.2688], ["Pd", "1c", "1/3", "2/3", 0], ["Pd", "1f", "2/3", "1/3", 0.5], ["Ge", "1d", "1/3", "2/3", 0.5], ["Bi", "1e", "2/3", "1/3", 0]], "relaxed_in": "r²SCAN", "starting_structure": "a calculated one from the Open Quantum Materials Database"}, "ground_state": {"method": "r²SCAN", "program": "our DFT code", "energy_above_hull_meV_per_atom": 81, "magnetic_order": "none"}, "run_times": {"this_property": ["Our DFT code, r²SCAN single point with Bader charges (6 atoms, 726 k-points): 28 s on 4 vCPUs (Intel Xeon)."]}}